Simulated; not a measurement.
{"formula": "CaPd2F6", "space_group": "C2/c", "property": "Seebeck coefficient against doping and temperature", "of": {"carriers": "electrons"}, "method": {"name": "Boltzmann equation at a constant relaxation time, on r²SCAN's bands with spin–orbit coupling", "program": "The DFT code and BoltzTraP2 26.3.1", "known_error": "In our tests on 18 doped crystals with gaps under 1 eV in r²SCAN, it missed 76 measured coefficients by 24 μV/K in the median, and nine in ten by under 100."}, "notes": ["BoltzTraP2 interpolated the bands from 166 k-points that symmetry leaves distinct, and misses further points near the edges by about 1 meV.", "Each mass is that of one parabolic band with as many electrons and the same conductivity or Seebeck coefficient. Those are of the electrons alone, and count the undoped crystal's own among them.", "The values without an axis are for grains of all orientations side by side. In so low a symmetry the axes are the conductivity's principal ones, which are found anew at each doping and temperature.", "While one sign of carrier conducts, the coefficient depends on how the relaxation time changes with energy, and not on its length. The second set of values has scattering in proportion to the density of states, which in doped crystals missed measurements by more, nearly always falling short, and sometimes had the wrong sign.", "Doping only moves the Fermi level in the static crystal's bands, which is crude at 10²¹ per cm³. Phonon drag and polarons are left out, and whether the crystal can be so doped or so heated isn't calculated."], "caution": "Some of these results are doubtful; see the notes after them.", "structure": {"cell": {"a": 12.084, "b": 6.606, "c": 6.889, "beta": 94.35}, "sites": [["Ca", "4e", 0, 0.159, 0.25], ["Pd", "8f", 0.2434, 0.4974, 0.4795], ["F", "8f", 0.0919, 0.4044, 0.4127], ["F", "8f", 0.097, 0.0721, 0.967], ["F", "8f", 0.2476, 0.3513, 0.7327]], "relaxed_in": "r²SCAN", "starting_structure": "a calculated one from the Alexandria database"}, "values": {"net_doping_per_cm3": [1e+18, 1e+19, 1e+20, 1e+21], "seebeck_coefficient_microvolt_per_K": {"300 K": [-707, -509, -312, -128], "600 K": [-766, -581, -383, -189], "900 K": [11, -494, -414, -218]}, "seebeck_coefficient_with_scattering_by_density_of_states_microvolt_per_K": {"300 K": [-669, -470, -275, -106], "600 K": [-729, -554, -357, -168], "900 K": [218, -394, -394, -201]}, "seebeck_coefficient_by_axis_microvolt_per_K": {"best conducting": {"300 K": [-718, -520, -324, -139], "600 K": [-784, -591, -393, -197], "900 K": [-322, -572, -423, -225]}, "second": {"300 K": [-663, -464, -266, -68], "600 K": [-714, -516, -317, -186], "900 K": [538, -40, -394, -204]}, "third": {"300 K": [-707, -508, -309, -113], "600 K": [-679, -576, -379, -118], "900 K": [-628, -541, -349, -150]}}, "conductivity_over_relaxation_time_1e18_per_ohm_m_s": {"300 K": [0.0072, 0.072, 0.72, 6.9], "600 K": [0.0068, 0.067, 0.67, 6.5], "900 K": [0.039, 0.07, 0.61, 5.9]}, "conductivity_over_relaxation_time_by_axis_1e18_per_ohm_m_s": {"best conducting": {"300 K": [0.016, 0.16, 1.6, 16], "600 K": [0.016, 0.16, 1.6, 16], "900 K": [0.065, 0.17, 1.5, 15]}, "second": {"300 K": [0.0039, 0.038, 0.37, 2.6], "600 K": [0.0023, 0.023, 0.22, 1.8], "900 K": [0.046, 0.03, 0.17, 1.6]}, "third": {"300 K": [0.0021, 0.021, 0.22, 2.0], "600 K": [0.002, 0.019, 0.19, 1.7], "900 K": [0.0047, 0.016, 0.15, 1.2]}}, "undoped_seebeck_coefficient_microvolt_per_K": {"600 K": 190, "900 K": 130}, "undoped_seebeck_coefficient_with_scattering_by_density_of_states_microvolt_per_K": {"600 K": 431, "900 K": 315}, "undoped_seebeck_coefficient_by_axis_microvolt_per_K": {"best conducting": {"600 K": -289, "900 K": -216}, "second": {"600 K": 799, "900 K": 568}, "third": {"600 K": -916, "900 K": -635}}, "undoped_conductivity_over_relaxation_time_1e18_per_ohm_m_s": {"600 K": 0.0012, "900 K": 0.04}, "undoped_conductivity_over_relaxation_time_by_axis_1e18_per_ohm_m_s": {"best conducting": {"600 K": 0.0017, "900 K": 0.06}, "second": {"600 K": 0.0016, "900 K": 0.055}, "third": {"600 K": 0.00016, "900 K": 0.0039}}, "undoped_carriers_of_each_sign_per_cm3": {"600 K": 6.7e+16, "900 K": 2.5e+18}, "fermi_level_above_the_conduction_band_bottom_eV": {"300 K": [-0.15, -0.09, -0.03, 0.05], "600 K": [-0.35, -0.23, -0.11, 0.03], "900 K": [-0.49, -0.39, -0.21, -0.02]}, "conductivity_mass_in_electron_masses": {"300 K": [3.9, 3.9, 3.9, 4.1], "600 K": [4.2, 4.2, 4.2, 4.4], "900 K": [4.6, 4.6, 4.6, 4.8]}, "seebeck_mass_in_electron_masses": {"300 K": [5.2, 5.2, 5.2, 4.9], "600 K": [4.6, 4.6, 4.6, 4.4], "900 K": [3.9, 3.9, 3.9, 3.7]}, "highest_power_factor_over_relaxation_time_1e10_W_per_m_K2_s": {"300 K": 12, "600 K": 23, "900 K": 28}, "doping_at_that_power_factor_per_cm3": {"300 K": 7e+20, "600 K": 1e+21, "900 K": 1e+21}, "seebeck_coefficient_at_that_power_factor_microvolt_per_K": {"300 K": -156, "600 K": -189, "900 K": -218}, "gap_of_these_bands_eV": 0.97}, "ground_state": {"method": "r²SCAN", "program": "dft", "energy_above_hull_meV_per_atom": 107, "magnetic_order": "none"}, "notes_on_the_results": {"notes": ["The undoped crystal's own electrons and holes change the coefficient by 10 μV/K or more up to 10¹⁸ per cm³ at 600 K and up to 10¹⁹ at 900 K, and the second set's often at heavier doping and lower temperature too. Those values, of which some even have their sign reversed, hang on the gap, and on giving electrons and holes the same relaxation time. r²SCAN usually makes a gap too narrow. HSE06 gives these bands a gap of 2.71 eV.", "The bands have a gap of 0.97 eV, against a gap of 1.00 eV without spin–orbit coupling.", "Within 0.3 eV of their bottom, the conduction bands have minima at Γ (one valley) and at the zone-boundary point k = (0.5, 0.5, 0) (one valley, 0.13 eV higher). Here k is in the reciprocal axes of the conventional cell. Valleys with a barrier of under 15 meV between them count as one.", "The undoped values hang on the gap, and the coefficient above all on the assumption that electrons and holes have the same relaxation time. At 600 K they hold only for a perfect crystal, since a real one's defects can outnumber so few carriers. At 300 K the gap is too wide for the sums to give them.", "The highest power factor is sought among the dopings of 10¹⁷ to 10²¹ per cm³ that give the coefficient the carriers' own sign, and leave the Fermi level within 0.5 eV of the gap. At 600 and 900 K it is still rising at one of those limits.", "The remaining notes are on the crystal's structure and ground state.", "In our tests on compounds of Rh, Ir, Pd, Pt or Au with oxygen or a halogen, so narrow a gap in r²SCAN was typically 45 to 65% narrower than HSE06's, which may itself be too wide."]}, "run_times": {"this_property": ["r²SCAN+SOC single point with band energies, 2 runs (18 atoms, 72 k-points): 53 s (bands at 46 k-points) and 2.2 min (bands at 152 k-points) on 16 vCPUs (Intel Xeon).", "BoltzTraP2, band interpolation and Boltzmann transport (18 atoms, 15 bands, 166 irreducible k-points): 4 s on 4 vCPUs (AMD EPYC).", "BoltzTraP2, band interpolation and search for valleys (18 atoms, 15 bands, 166 irreducible k-points): 2 s on 4 vCPUs (AMD EPYC).", "Together these used 51 vCPU-minutes."]}}